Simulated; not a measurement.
{"formula": "BaLa2O4", "space_group": "Pnma", "property": "thermal expansion", "method": {"name": "the quasi-harmonic approximation to first order (Grüneisen's relation), by finite displacements in r²SCAN", "program": "The DFT code for the forces and stresses, with our own scripts for the phonons and their sums", "known_error": "In our test of r²SCAN on 31 insulators without moments, mostly simple and all bonded in three dimensions, the mean coefficient near 300 K was typically 9% from the measured one, and nine in ten were within 20%, while the seven whose axes were compared, all uniaxial, were typically 1 × 10⁻⁶/K off along an axis and 4 at worst, which a crystal that expands more may exceed."}, "notes": ["The phonons are frozen waves at 2 special wavevectors, in supercells of up to 56 atoms, with the crystal pulled and pushed by up to 0.8%.", "The modes and the stiffness are kept as at 0 K, so above 300 K a real crystal's coefficient usually rises further than these do.", "The full quasi-harmonic approximation, which lets the crystal soften as it swells and here, as a simplification, takes each frequency as a straight line in the strain, tends to overshoot in insulators.", "The listed modes are at the volume of 0 K, and their Grüneisen parameters are for pressure from all sides. A single mode's is less sure than a group's, above all at a low frequency.", "Left out are defects, melting and other changes of phase, and any anharmonicity beyond the modes' shift with strain.", "A mean coefficient is over the directions, and at one temperature unless a range is named. The bulk moduli are Reuss's bound. Those at 0 and 300 K are the static lattice's at those temperatures' volumes, so they have only the softening that comes from swelling. The modes are grouped by frequency, and their Grüneisen parameters are weighted by heat capacity. Those, the thermal pressures and any compliances are at the volume of 0 K with zero-point motion, and the mean coefficient is the thermal pressure over three times the modulus there.", "Wavevectors q are in the reciprocal axes of the conventional cell.", "The remaining notes are on the crystal's structure and ground state.", "The gap in r²SCAN is typically 20 to 30% too narrow, by our tests."], "caution": "Some of these results are doubtful; see the notes after them.", "values": {"mean_linear_expansion_at_300_K_1e-6_per_K": 12.6, "expansion_by_axis_at_300_K_1e-6_per_K": {"a": 19.8, "b": 8.4, "c": 9.6}, "thermal_pressure_by_axis_at_300_K_MPa_per_K": {"a": 3.1, "b": 3.8, "c": 2.9}, "compliances_at_0_K_per_TPa": {"S11": 11.8, "S22": 6.97, "S33": 8.73, "S12": -3.14, "S13": -1.81, "S23": -2.75}, "mean_linear_expansion_by_temperature_1e-6_per_K": {"100 K": 8.3, "200 K": 11.5, "300 K": 12.6, "400 K": 13.1, "500 K": 13.3, "700 K": 13.5, "1000 K": null, "1300 K": null}, "mean_linear_expansion_from_300_to_1000_K_1e-6_per_K": null, "fully_quasi_harmonic_expansion_at_300_K_1e-6_per_K": 13.2, "mean_gruneisen_parameter_at_300_K": 1.52, "mean_frequency_by_third_of_the_modes_cm-1": {"lowest": 87, "middle": 203, "highest": 371}, "gruneisen_parameter_by_third_of_the_modes": {"lowest": 2.0, "middle": 1.3, "highest": 1.1}, "part_of_mean_expansion_by_third_of_the_modes_1e-6_per_K": {"lowest": 6.2, "middle": 3.8, "highest": 2.6}, "thermal_pressure_at_300_K_MPa_per_K": 3.1, "zero_point_swelling_percent_of_volume": 0.55, "volume_at_300_K_Å3_per_atom": 18.17, "density_at_300_K_g_per_cm3": 6.26, "static_bulk_modulus_GPa": 82, "bulk_modulus_at_0_K_GPa": 83, "bulk_modulus_at_300_K_GPa": 83, "heat_capacity_at_constant_pressure_at_300_K_J_per_K_mol_atoms": 22.6, "specific_heat_at_300_K_J_per_g_K": 0.331, "calculated_wavevectors": [{"at": "q = (0, 0, 1/2)", "percent_of_zone": 50.0, "modes_as_cm-1_and_gruneisen_parameter": [[31, 0.0], [31, 0.0], [31, 3.3], [31, 3.3], [46, 6.4], [46, 6.4], [58, 4.7], [58, 4.7], [60, 0.9], [60, 0.9], [70, 1.9], [70, 1.9], [71, 2.1], [71, 2.1], [73, 0.4], [73, 0.4], [78, 0.8], [78, 0.8], [82, 1.6], [82, 1.6], [94, 4.2], [94, 4.2], [97, 1.8], [97, 1.8], [111, 1.4], [111, 1.4], [120, 3.4], [120, 3.4], [134, 1.7], [134, 1.7], [149, 1.1], [149, 1.1], [155, 1.1], [155, 1.1], [158, 0.2], [158, 0.2], [167, 1.7], [167, 1.7], [190, 0.41], [190, 0.41], [197, 2.64], [197, 2.64], [204, 2.46], [204, 2.46], [217, 0.78], [217, 0.78], [220, 1.91], [220, 1.91], [225, 0.7], [225, 0.7], [232, 1.83], [232, 1.83], [237, 1.65], [237, 1.65], [257, 2.04], [257, 2.04], [269, 1.69], [269, 1.69], [282, 1.91], [282, 1.91], [288, 0.93], [288, 0.93], [299, 0.45], [299, 0.45], [331, 1.52], [331, 1.52], [339, 1.7], [339, 1.7], [339, 1.09], [339, 1.09], [339, 1.68], [339, 1.68], [400, 0.83], [400, 0.83], [408, 0.74], [408, 0.74], [469, 0.57], [469, 0.57], [491, 0.85], [491, 0.85], [523, 0.72], [523, 0.72], [541, 0.73], [541, 0.73]]}, {"at": "q = (0, 1/2, 1/2)", "percent_of_zone": 50.0, "modes_as_cm-1_and_gruneisen_parameter": [[64, 4.1], [64, 4.1], [66, 2.7], [66, 2.7], [72, 4.8], [72, 4.8], [72, 3.3], [72, 3.3], [97, 0.2], [97, 0.2], [99, -0.1], [99, -0.1], [103, 0.4], [103, 0.4], [104, 0.3], [104, 0.3], [112, 1.0], [112, 1.0], [114, 1.8], [114, 1.8], [127, 1.6], [127, 1.6], [128, 1.5], [128, 1.5], [131, 1.1], [131, 1.1], [137, 1.9], [137, 1.9], [141, 1.3], [141, 1.3], [161, 0.8], [161, 0.8], [177, 0.63], [177, 0.63], [184, 0.52], [184, 0.52], [194, 1.44], [194, 1.44], [196, 1.36], [196, 1.36], [211, 1.42], [211, 1.42], [217, 1.13], [217, 1.13], [220, 1.94], [220, 1.94], [224, 1.29], [224, 1.29], [238, 1.21], [238, 1.21], [241, 0.44], [241, 0.44], [259, 1.65], [259, 1.65], [271, 0.82], [271, 0.82], [276, 0.95], [276, 0.95], [285, 0.44], [285, 0.44], [297, 1.42], [297, 1.42], [300, 0.89], [300, 0.89], [314, 1.64], [314, 1.64], [323, 1.05], [323, 1.05], [323, 1.2], [323, 1.2], [337, 1.4], [337, 1.4], [344, 1.08], [344, 1.08], [359, 1.59], [359, 1.59], [464, 0.81], [464, 0.81], [474, 0.9], [474, 0.9], [479, 0.84], [479, 0.84], [492, 0.98], [492, 0.98]]}]}, "structure": {"cell": {"a": 10.715, "b": 3.703, "c": 12.652}, "sites": [["Ba", "4c", 0.2508, 0.25, 0.1456], ["La", "4c", 0.0733, 0.25, 0.8851], ["La", "4c", 0.0844, 0.25, 0.3886], ["O", "4c", 0.0684, 0.25, 0.5778], ["O", "4c", 0.2852, 0.25, 0.8219], ["O", "4c", 0.3726, 0.25, 0.5164], ["O", "4c", 0.4915, 0.25, 0.2837]], "relaxed_in": "r²SCAN", "starting_structure": "a calculated one from the Materials Project"}, "ground_state": {"method": "r²SCAN", "program": "dft", "energy_above_hull_meV_per_atom": 0, "magnetic_order": "none"}, "notes_on_the_results": {"notes": ["As a check, a set that samples the zone more coarsely (one special wavevector, in a supercell of 56 atoms) gives a mean coefficient of 11.2 × 10⁻⁶/K and a mean Grüneisen parameter of 1.36. Along an axis the two sets' coefficients differ by up to 2.6 × 10⁻⁶/K. Both sets were chosen by the learned potentials PET-MAD and PET-OMat, which give 13.8 and 16.4 × 10⁻⁶/K for the mean coefficient, on structures that the potentials relaxed and DFT didn't.", "By 1000 K its length along an axis has changed by over 1.7%, beyond which this first-order theory isn't trusted. At face value, and if the crystal stays solid, its mean coefficients in 10⁻⁶/K are 13.6 at 1000 K, 13.7 at 1300 K and an average of 13.4 from 300 to 1000 K, none of which is counted as a result.", "In the coarser set of wavevectors, the Grüneisen parameters of the groups of modes differ by up to 0.31, and their mean frequencies by up to 17%.", "Modes with a negative Grüneisen parameter cancel under 1% of what the rest adds to the mean coefficient. In the coarser set that share is 0%.", "In DFT the crystal has no imaginary mode at the wavevectors that were calculated for these numbers, near the volume that zero-point motion gives it. It is stable throughout the zone in the learned potentials PET-MAD and PET-OMat, on structures that the potentials relaxed and DFT didn't.", "A separate calculation of its harmonic spectrum, by frozen waves, found no imaginary mode at its own wavevectors.", "The remaining notes are on the crystal's structure and ground state.", "Learned potentials relaxed some other structures of this formula and put them higher, and DFT didn't calculate them, so one may still be lower."]}, "run_times": {"this_property": ["The learned potential PET-MAD, relaxation, and quasi-harmonic phonons in supercells (28-atom unit cell): 12 min on 4 vCPUs (AMD EPYC).", "The learned potential PET-OMat, relaxation, and quasi-harmonic phonons in supercells (28-atom unit cell): 5.5 min on 4 vCPUs (Intel Xeon).", "r²SCAN single point, 44 runs (28 atoms, 60 k-points): 31 to 62 s each on 4 vCPUs (AMD EPYC), summing to 32 min.", "r²SCAN single point, 216 runs (56 atoms, 12 k-points): 23 to 47 s each on 16 vCPUs (AMD EPYC), summing to 1.9 h.", "Together these used 34 vCPU-hours."]}}